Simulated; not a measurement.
{"formula": "Sr3Al2", "space_group": "Cmmm", "property": "optical response and colour of a metal", "method": {"name": "r²SCAN", "program": "dft", "known_error": "In our tests on 21 metals, its reflectance near 633 nm missed the measured one by 4 percentage points in the median, but by 19 to 28 in copper, TiN and AuAl₂, and in an earlier test by 38 in VN."}, "notes": ["The spectrum is that of independent particles, without local fields or spin–orbit coupling. The free electrons' damping isn't calculated, but taken as 0.1 eV. The transitions between bands are smeared by 0.1 eV, and their lifetimes, which would smooth peaks and dips, are left out.", "A reflectance is a flat surface's at normal incidence, and the colour is that of its mirror reflection in daylight. They and ε are means over polarisations. The film is free-standing and has that mean ε, and the sunlight is AM1.5G. The sphere is far smaller than the wavelength, and a value for a range is a mean over photon energy.", "These are the figures of the magnetic order that is given, and can change much with that order. The plasma energy and colour can be far off if the moments are false.", "The lowest plasmon is taken as the first energy at which ε₁ rises through zero with an ε₂ under 2, or under 5 if that zero is sharp. The strongest peak of energy loss can lie far higher. Over 8 eV ε₁ often grazes zero, so the plasmon can be many eV wide, and another zero could have counted. Its energy hasn't been tested against measurement."], "caution": "The crystal's structure or ground state is in some doubt; see the notes after the results.", "structure": {"cell": {"a": 4.568, "b": 16.883, "c": 4.984}, "sites": [["Sr", "2a", 0, 0, 0], ["Sr", "4j", 0, 0.3482, 0.5], ["Al", "4i", 0, 0.2094, 0]], "relaxed_in": "r²SCAN", "starting_structure": "a calculated one from the Alexandria database"}, "values": {"unscreened_plasma_energy_of_free_electrons_eV": 2.53, "least_unscreened_plasma_energy_over_polarisations_eV": 2.22, "polarisation_of_plasmon_and_onset": "along a", "lowest_plasmon_eV": 9.49, "interband_onset_eV": null, "reflectance_percent": {"450 nm": 52, "550 nm": 50, "633 nm": 51, "650 nm": 52}, "permittivity_at_633_nm": {"ε1": -3.5, "ε2": 9.7}, "interband_ε2": {"0.5 eV": 31, "0.75 eV": 32, "1 eV": 30, "1.25 eV": 20, "1.5 eV": 16, "2 eV": 9.5, "3 eV": 4.3, "5 eV": 3.6}, "plasmonic_quality_−ε1/ε2_at_633_nm": 0.36, "colour_CIELAB": {"L*": 76, "a*": 0, "b*": -1, "C*": 1}, "sunlight_absorbed_by_an_opaque_piece_percent": 46, "daylight_through_a_10_nm_film_percent": 42, "width_of_hyperbolic_range_eV": 0.0, "absorption_of_a_small_sphere_in_water_um2_per_um3": {"400 to 700 nm": 37, "700 to 1350 nm": 8.1}, "mean_interband_ε2_from_800_to_2500_nm": 26}, "ground_state": {"method": "r²SCAN", "program": "dft", "energy_above_hull_meV_per_atom": 46, "magnetic_order": "ferromagnetic", "kind_of_order_is_decided_in_this_method": false}, "notes_on_the_results": {"notes": ["The free electrons' plasma energy is 2.53 eV (2.7 along a, 2.2 along b and 2.7 along c). The plasmon is given for light polarised along a, where the crystal conducts best. That polarisation's ε₁ first rises through zero at 0.45 eV, but with an ε₂ of 38 that is too damped to count as a plasmon. The lowest zero that is sharp, or has little loss, is the plasmon at 9.49 eV.", "For light polarised along a, the ε₂ of the transitions between bands is already over 1 at 0.3 eV, the lowest energy that is looked at, so no onset is given. A clear window, in which it stays under 1 just above the plasmon, is looked for only where the plasmon lies under 5 eV.", "At 633 nm, by axis, ε is −2.0 + 12i along a, −7.0 + 9.9i along b and −1.6 + 7.8i along c. Depending on the polarisation, it reflects 49% along a, 61% along b and 43% along c, a contrast of 18 points.", "The absorption of a small sphere of it in water has no strong, clear peak between 0.5 and 5 eV, but rises to 101 μm² per μm³ by 5 eV. The sphere's plasmon needs ε₁ near −3.5 and a small ε₂.", "From 3.31 eV to 4.06 eV, ε₁ is negative for one polarisation and positive for another, and that is the widest of several such stretches. But to count as hyperbolic it has to be larger in size than ε₂ in both, and no such range is 0.05 eV wide. Within that stretch it comes nearest at 3.56 eV, where ε is −1.4 + 3.7i along a, −1.3 + 5.2i along b and 1.0 + 4.4i along c.", "The remaining notes are on the crystal's structure and ground state.", "Learned potentials relaxed some other structures of this formula and put them higher, and DFT didn't calculate them, so one may still be lower.", "The magnetic order is undecided, since a rougher run with opposed spins, which are slight within the atomic spheres, ended near or below parallel spins and wasn't followed up. DFT often gives a metal weak moments that the real one lacks, so this one's may not be real."]}, "run_times": {"this_property": ["r²SCAN single point with independent-particle optics (5 atoms, 450 k-points, 225-point k-mesh for the optics, 86 bands, k·p interpolation between the k-points, spin-polarised): 1.8 min on 4 vCPUs (AMD EPYC)."]}}